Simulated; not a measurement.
{"formula": "C8H20F6N4O6PRh2", "space_group": "P-1", "property": "relaxed structure and formation energy", "method": {"name": "r²SCAN+rVV10", "program": "dft", "known_error": "On molecular and organic crystals with hydrogen in our tests, none with a Hubbard U, it put 14 formation energies 0.1 eV per atom below their measured enthalpies, and made volumes 5% too small, on average. Its competing phases and elements may have used any of our builds. Put on one zero, their energies agreed within 0.13 meV per atom in nine of ten, but about one magnetic run in fifty ended in another state."}, "notes": ["The hull is built from a list of measured and predicted phases of these elements, in the same method. Most of those were relaxed by a learned potential and then loosely by DFT, which in a few left the potential's cell as it was.", "In our tests the cohesive energies of 22 transition metals missed by 0.4 eV per atom on average, and a compound carries its elements' errors in proportion.", "The formation energy leaves out zero-point energy, which matters with so much hydrogen, and in our tests those of compounds rich in N–H bonds lay 0.06 to 0.19 eV per atom below their measured enthalpies.", "The cohesive energy is relative to free atoms, and not to free molecules.", "An organic compound can lie far above the hull and still keep, since its bonds change only over high barriers.", "The groups are judged by their atoms' distances, and leave out bonds to metals.", "A label such as N1 counts that element's sites, in the structure's order.", "Our list of phases has no other structure of this formula, so none was compared.", "r²SCAN+rVV10 can choose the wrong magnetic order, or give one to a crystal that really has none."], "caution": "Some of these results are doubtful; see the notes after them.", "values": {"formation_energy_eV_per_atom": -0.871, "energy_above_hull_meV_per_atom": 139, "cohesive_energy_eV_per_atom": 4.39, "band_gap_eV": 0.67, "gap_is_direct": false, "least_direct_gap_eV": 0.7, "density_g_per_cm3": 2.32, "volume_Å3_per_atom": 9.42, "magnetic_order": "ferromagnetic", "kind_of_order_is_decided_in_this_method": false, "net_moment_μB_per_formula_unit": 1.0, "covalent_groups_of_non_metals_per_formula_unit": {"C2H4NO": 4, "H2O": 2, "PF6": 1}, "dimensions_of_bonding": 0, "is_polar": false, "nearest_neighbours_Å": {"H–O": 0.97, "N–H": 1.01, "H–C": 1.09, "C–O": 1.28, "P–F": 1.61, "N–Rh": 1.97}, "neighbours": {"N1 and N2": "1 H at 1.01 to 1.02 Å, 1 C at 1.31 Å and 1 Rh at 1.97 to 1.98 Å (C–N–Rh 124°)", "H1": "1 N at 1.01 Å, facing 1 F at 2.20 Å (N–H···F 137°)", "H2": "1 O at 0.98 Å, facing 1 O at 1.75 Å (O–H···O 166°)", "H3": "1 O at 0.97 Å, facing 1 F at 1.90 Å (O–H···F 167°)", "H4, H5, H6, H8, H9 and H10": "1 C at 1.09 Å", "H7": "1 N at 1.02 Å, facing 1 O at 1.96 Å (N–H···O 162°)", "Rh": "2 N at 1.97 and 1.98 Å, 3 O (1 at 2.03, 1 at 2.05 and 1 at 2.29 Å) and 1 Rh at 2.41 Å", "C1 and C2": "1 O at 1.28 to 1.29 Å, 1 N at 1.31 Å (O–C–N 122°) and 1 C at 1.49 Å", "C3 and C4": "3 H at 1.09 Å and 1 C at 1.49 Å", "P": "6 F (4 at 1.61 and 2 at 1.63 Å)", "O1 and O3": "1 C at 1.28 to 1.29 Å and 1 Rh at 2.03 to 2.05 Å (C–O–Rh 118°)", "O2": "2 H at 0.97 and 0.98 Å (104° apart) and 1 Rh at 2.29 Å", "F1, F2 and F3": "1 P at 1.61 to 1.63 Å"}, "lowest_mixture_of_other_formulas": [{"formula": "NH4HF2", "space_group": "Pmna", "share_of_atoms": 0.425, "formation_energy_eV_per_atom": -1.183, "structure_is_from": "the Materials Project"}, {"formula": "NH4HPO3F", "space_group": "P-1", "share_of_atoms": 0.234, "formation_energy_eV_per_atom": -1.442, "structure_is_from": "the Materials Project"}, {"formula": "C", "share_of_atoms": 0.144}, {"formula": "NH4HCO3", "space_group": "Pccn", "share_of_atoms": 0.106, "formation_energy_eV_per_atom": -0.965, "structure_is_from": "the Materials Project"}, {"formula": "CO2", "space_group": "Pa-3", "share_of_atoms": 0.048, "formation_energy_eV_per_atom": -1.384, "structure_is_from": "the Materials Project"}, {"formula": "Rh", "share_of_atoms": 0.043}], "energy_above_that_mixture_meV_per_atom": 139}, "measured": ["Measured at 118 K: a = 6.631 Å, b = 7.719 Å, c = 9.645 Å, α = 92.01°, β = 92.20° and γ = 110.47° (Ebihara and Fuma, Acta Crystallographica C, 2006; COD 2015416). The relaxed volume is 4.1% smaller. In the measured cell, the relaxed fractional coordinates put every atom but H within 0.12 Å of its measured place, and every H within 0.28 Å. A measured place of H is often rough, above all where it was found with X-rays, which hardly see H and put it too near the atom that it is bonded to.", "Measured: volume 9.82 Å³/atom (118 K, diffraction)."], "structure": {"cell": {"a": 6.549, "b": 7.623, "c": 9.476, "alpha": 91.48, "beta": 92.31, "gamma": 110.44}, "sites": [["N", "2i", 0.1103, 0.6566, 0.7092], ["N", "2i", 0.3119, 0.5843, 0.3856], ["H", "2i", 0.1077, 0.7497, 0.7868], ["H", "2i", 0.1958, 0.045, 0.4169], ["H", "2i", 0.2108, 0.165, 0.2872], ["H", "2i", 0.2463, 0.4722, 0.9502], ["H", "2i", 0.3792, 0.7172, 0.9328], ["H", "2i", 0.3729, 0.153, 0.7176], ["H", "2i", 0.4478, 0.5623, 0.3526], ["H", "2i", 0.4261, 0.9266, 0.2048], ["H", "2i", 0.4394, 0.97, 0.6329], ["H", "2i", 0.5009, 0.5552, 0.8732], ["Rh", "2i", 0.0749, 0.3824, 0.4672], ["C", "2i", 0.231, 0.5563, 0.7413], ["C", "2i", 0.3189, 0.7573, 0.3793], ["C", "2i", 0.3477, 0.5792, 0.883], ["C", "2i", 0.4957, 0.8984, 0.3049], ["P", "1a", 0, 0, 0], ["O", "2i", 0.1715, 0.8111, 0.4334], ["O", "2i", 0.2331, 0.1757, 0.3891], ["O", "2i", 0.2506, 0.4312, 0.6551], ["F", "2i", 0.015, 0.1214, 0.8622], ["F", "2i", 0.1428, 0.1894, 0.0936], ["F", "2i", 0.2218, 0.9662, 0.9616]], "relaxed_in": "r²SCAN+rVV10", "before_relaxation": {"source": "a measured one from the Crystallography Open Database", "space_group": "P-1", "cell": {"a": 6.631, "b": 7.719, "c": 9.645, "alpha": 92.01, "beta": 92.2, "gamma": 110.47}, "sites": [["N", "2i", 0.1081, 0.653, 0.7068], ["N", "2i", 0.3082, 0.58, 0.3886], ["H", "2i", 0.1087, 0.7411, 0.7674], ["H", "2i", 0.19, 0.064, 0.41], ["H", "2i", 0.205, 0.154, 0.314], ["H", "2i", 0.269, 0.4731, 0.9339], ["H", "2i", 0.3486, 0.6932, 0.9247], ["H", "2i", 0.3942, 0.1602, 0.7079], ["H", "2i", 0.4145, 0.5511, 0.3549], ["H", "2i", 0.4309, 0.9121, 0.2197], ["H", "2i", 0.451, 0.9952, 0.6343], ["H", "2i", 0.4914, 0.5807, 0.8652], ["Rh", "2i", 0.0719, 0.3819, 0.468], ["C", "2i", 0.2257, 0.5535, 0.7377], ["C", "2i", 0.3175, 0.7519, 0.3825], ["C", "2i", 0.344, 0.5772, 0.8776], ["C", "2i", 0.4905, 0.8888, 0.3087], ["P", "1a", 0, 0, 0], ["O", "2i", 0.1732, 0.8068, 0.4369], ["O", "2i", 0.2148, 0.1685, 0.3915], ["O", "2i", 0.2461, 0.4296, 0.6519], ["F", "2i", 0.0098, 0.1187, 0.8673], ["F", "2i", 0.1361, 0.1854, 0.093], ["F", "2i", 0.2187, 0.973, 0.9602]]}}, "notes_on_the_results": {"notes": ["DFT reaches this structure both by itself and after a learned potential has taken the relaxation's first steps. No distortion of lower symmetry was looked for, except any that an order of spins or orbitals brings, so the crystal may be unstable against one.", "Another state ties with parallel spins, which are shown by convention.", "The strongest bonds, judged by their lengths, form separate Rh₂C₈O₆N₄H₂₀ and PF₆ groups, and the shortest contact between those is H–O at 1.75 Å. That joins two of one kind of part, and not parts of different kinds. Between atoms other than H it is O–O at 2.71 Å.", "The formation energy is relative to N₂ molecules, H₂ molecules, fcc Rh, graphite, black P (measured enthalpies usually start from red P or else from white P, which lies higher), O₂ molecules and F₂ molecules.", "The magnetic order is undecided, since the lowest states are too close to rank with confidence.", "The band gap is indirect, from the zone-boundary point k = (0.5, −0.5, 0) to the zone-boundary point k = (0.5, 0, 0). Both edges of the gap belong to the minority spin. The least direct gap within one spin lies at the zone-boundary point k = (0.5, 0, −0.5). Here k is in the reciprocal axes of the conventional cell.", "Where a spin is spread over several atoms, as here, the gap in r²SCAN+rVV10 was typically about half of HSE06's in our tests."]}, "run_times": {"relaxation_and_ground_state": ["The learned potential PET-MAD, first guess at the structure, which DFT may not use (47 atoms): 34 s on 4 vCPUs (AMD EPYC).", "r²SCAN+rVV10 single point, 24 runs: from 10 s (47 atoms, 48 k-points, light settings) to 41 s (94 atoms, 24 k-points, spin-polarised, light settings) on 16 vCPUs, summing to 9.5 min.", "r²SCAN+rVV10 relaxation, 5 runs (spin-polarised): from 25 s (47 atoms, 24 k-points, 9 steps) to 87 s (94 atoms, 48 k-points, 2 steps) on 16 vCPUs (AMD EPYC), summing to 4.1 min.", "r²SCAN+rVV10 single point with band energies, 2 runs (47 atoms, 96 k-points, spin-polarised): 75 s (bands at 175 k-points) and 90 s (bands at 105 k-points) on 16 vCPUs (AMD EPYC).", "Together these used 4.4 vCPU-hours."]}}